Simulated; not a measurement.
{"film": "amorphous In–Zn oxide (In:Zn = 1:1)", "defect": "an oxygen vacancy", "method": "Plane-wave PAW DFT in VASP 6.6.1, with the potentials In_d, Ga_d_GW, Zn, O and H, at 450 eV, in a periodic amorphous cell of about 72 metal atoms, made self-consistent at the one k-point (¼, ¼, ¼). Each run begins with a rough one in PBEsol, which in a charged cell gives a BRMIX warning, as it starts from neutral atoms. Every run is a single point at a structure that r²SCAN relaxed in our DFT code, in a cell that a learned potential had quenched. A defect's structure is a minimum from a search about one site. It needn't be the lowest there, nor its charge the stable one. The cell has one defect for about 100 O, and a uniform background cancels any charge. Its O are matched to the perfect film's by the least movement, which also names any vacant site, and a distance from the defect is from the nearest of that site and its H. The O K edge is the absorption of X-rays by one O's 1s electron, in the dipole approximation, as the mean of three polarisations. The cell is made self-consistent, without spin, with a whole 1s electron or half of one taken from that O and from the cell, in the meta-GGA r²SCAN or LAK. With that density held, the empty levels are found at four special k-points. A line's energy is its level, plus the cost in total energy of the whole hole in the same functional, plus one constant for each method, which puts crystalline ZnO's highest peak at 537.6 eV, the median of seven published spectra, which span 1.1 eV. Lines are Gaussians, 1 eV wide at half height, and there are no vibrations or excitations of a second electron. Everything is for 528 to 548 eV. The edge is where the cross-section first reaches 0.25 Mb, the mean energy is weighted by it, and a peak is a maximum that stands out by 3% of the highest. An initial-state shift is the depth of r²SCAN's 1s level with no hole, less the mean in the perfect cell. For that, the levels of the half of the atoms that lie furthest from the defect are aligned with the perfect cell's. The O is the hydroxyl's, or at a vacancy the one within 4 Å whose level the vacancy changes most, up or down. It's compared with the O at the same site of the perfect film. A film's spectrum would be the mean over all its O. The initial-state shifts aren't corrected for the charged defect's periodic images or background. In, Ga and Zn count as bonded to O within 2.65, 2.35 and 2.5 Å, and to H within 2.45, 2.2 and 2.25, and H to O within 1.3.", "film's_making": "The film is modelled by 7 cubic, periodic and stoichiometric cells of 162 atoms, with no surface and no hydrogen of their own. A learned potential cooled each from a melt, at 10 K/ps from 1,900 to 700 K, at no pressure. 5 more of this film's cells were dropped for beginning to crystallise. r²SCAN relaxed the cells to zero pressure, though a cube keeps a shear stress of about 1 GPa, and aged them: it put a vacancy (neutral, and +2) or a proton at each O, or a hydride beside each metal atom, relaxed, undid that and relaxed again, and kept any form that was over 0.04 eV lower with no O–O or metal–metal bond. A wider search can still find lower ones. A sputtered or ALD film isn't made so, and its structure may differ.", "known_errors": "At three sites in r²SCAN with a whole hole, a 3×3×3 mesh in place of the four k-points changed the cross-section by 1% on average, and moved the edge and peaks by at most 0.1 eV, though a faint peak can come or go. No larger cell was tried, and no second code has repeated a spectrum.", "lab_check": "Six measured peaks of crystalline β-Ga₂O₃, In₂O₃ and Mg(OH)₂ were compared with our nearest ones. On the scale that we had fixed beforehand, from the highest peaks of ZnO and MgO, r²SCAN's with a whole hole were 1.0 eV off on average, or 30% of the peaks' spacing, which misses our bar of 15%. That matched different peaks of MgO, so after seeing the spectra we set the scale here on ZnO alone. On it the miss is 0.5 eV (15%) with a whole hole in either functional, which is no fresh test. Half a hole does as well on the oxides, but gives no separate first peak in the hydroxide. The heights weren't checked, and we found no measured spectrum of a film like these or of a defect.", "series": "O K edges: oxygen vacancies in amorphous In–Zn oxide (In:Zn = 1:1)", "cell": {"name": "cell 5, site 148", "atoms_with_no_defect": "In36 Zn36 O90", "side_Å": 12.79, "film's_density_g/cm³": 6.32}, "charge": "+2", "metals_about_the_vacant_site_in_the_perfect_film": "In4", "atoms_within_4_Å_of_the_defect_or_described_below,_by_their_numbers_in_this_cell,_xyz_in_Å": "the vacant site: 0.00 0.00 0.00; In 22: -0.48 -0.01 -2.23; O 93: 1.06 1.61 1.55; O 145: 1.11 -1.34 -1.79; In 9: -1.14 1.56 1.62; O 126: 0.87 1.70 -1.92; In 7: 2.06 1.75 -0.27; O 115: -0.49 -0.30 2.66; In 13: -0.18 -2.12 1.77; O 75: -2.81 0.46 0.80; O 99: -2.07 -1.32 -1.70; O 150: 1.64 -2.50 0.76; Zn 64: -2.83 -1.38 0.09; O 78: -1.12 3.08 0.19; O 133: 3.29 0.17 0.18; O 156: -1.53 -3.02 0.52; Zn 50: 1.38 0.44 3.12; O 109: -2.08 1.48 -2.32; In 30: 3.05 -1.56 -0.91; Zn 71: -1.53 -3.18 -1.57; Zn 49: -3.57 1.22 -0.99", "about_this_form": ["The film doesn't go back once this defect is undone, so its changes include a lasting rearrangement."], "O": "atom 133", "is": "the most changed O within 4 Å", "neighbours_(and_how_many_O_each_metal_has)": "In at 2.05 Å (4 O), In at 2.06 Å (5 O), In at 2.15 Å (6 O)", "from_the_defect_Å": 3.3, "in_the_perfect_film": "In at 2.08 Å (5 O), In at 2.12 Å (6 O), In at 2.12 Å (6 O)", "moved_from_there_Å": 0.13, "initial-state_shift_in_r²SCAN_eV": 0.26, "of_which_the_change_from_the_perfect_film_eV": 0.49, "absorption_in_the_perfect_film": {"cross-section_in_Mb_at_every_0.5_eV_from_528_eV": {"r²SCAN, whole hole": "0.00 0.00 0.00 0.00 0.01 0.06 0.18 0.38 0.61 0.82 1.08 1.08 0.72 0.43 0.40 0.50 0.63 0.80 0.92 0.88 0.75 0.71 0.67 0.60 0.52 0.42 0.36 0.31 0.28 0.29 0.30 0.30 0.29 0.26 0.23 0.22 0.24 0.25 0.29 0.33 0.34", "r²SCAN, half a hole": "0.00 0.00 0.00 0.02 0.05 0.13 0.24 0.37 0.49 0.74 1.16 1.25 0.84 0.53 0.48 0.53 0.71 0.96 1.06 1.01 0.96 0.94 0.89 0.82 0.71 0.58 0.47 0.38 0.36 0.37 0.38 0.37 0.33 0.27 0.25 0.26 0.27 0.30 0.34 0.35 0.34", "LAK, whole hole": "0.00 0.00 0.00 0.00 0.01 0.06 0.19 0.39 0.61 0.81 1.06 1.06 0.73 0.45 0.41 0.50 0.63 0.79 0.90 0.85 0.71 0.67 0.64 0.56 0.48 0.40 0.36 0.31 0.29 0.30 0.31 0.30 0.29 0.25 0.22 0.22 0.23 0.25 0.28 0.31 0.32"}, "peaks_in_eV_(and_Mb)": {"r²SCAN, whole hole": "533.2 (1.13), 537.1 (0.93)", "r²SCAN, half a hole": "533.3 (1.29), 537.0 (1.06)", "LAK, whole hole": "533.2 (1.12), 537.1 (0.91)"}, "edge_eV": {"r²SCAN, whole hole": 531.2, "r²SCAN, half a hole": 531.03, "LAK, whole hole": 531.16}, "mean_energy_eV": {"r²SCAN, whole hole": 537.81, "r²SCAN, half a hole": 537.96, "LAK, whole hole": 537.76}}, "absorption_with_the_defect": {"cross-section_in_Mb_at_every_0.5_eV_from_528_eV": {"r²SCAN, whole hole": "0.00 0.00 0.00 0.00 0.03 0.12 0.29 0.56 0.76 0.86 0.89 0.81 0.62 0.50 0.52 0.52 0.52 0.50 0.54 0.64 0.66 0.63 0.68 0.71 0.66 0.57 0.50 0.49 0.48 0.42 0.34 0.35 0.36 0.33 0.30 0.28 0.28 0.28 0.27 0.29 0.31", "r²SCAN, half a hole": "0.00 0.00 0.00 0.02 0.06 0.17 0.36 0.56 0.74 0.90 1.03 0.96 0.71 0.61 0.60 0.62 0.59 0.60 0.69 0.75 0.74 0.75 0.81 0.85 0.81 0.72 0.67 0.63 0.56 0.46 0.44 0.46 0.42 0.38 0.35 0.33 0.31 0.30 0.32 0.34 0.37", "LAK, whole hole": "0.00 0.00 0.00 0.01 0.06 0.15 0.32 0.58 0.75 0.81 0.83 0.77 0.62 0.53 0.51 0.50 0.51 0.48 0.52 0.61 0.64 0.61 0.66 0.69 0.64 0.56 0.49 0.48 0.47 0.40 0.34 0.35 0.35 0.31 0.28 0.27 0.28 0.27 0.27 0.29 0.31"}, "peaks_in_eV_(and_Mb)": {"r²SCAN, whole hole": "532.9 (0.89), 537.8 (0.67), 539.4 (0.71), 543.9 (0.36)", "r²SCAN, half a hole": "533.1 (1.04), 539.5 (0.85)", "LAK, whole hole": "532.9 (0.83), 537.8 (0.64), 539.4 (0.69), 543.8 (0.36)"}, "edge_eV": {"r²SCAN, whole hole": 530.92, "r²SCAN, half a hole": 530.72, "LAK, whole hole": 530.83}, "mean_energy_eV": {"r²SCAN, whole hole": 538.08, "r²SCAN, half a hole": 538.18, "LAK, whole hole": 538.03}}, "change_from_the_perfect_film_eV": {"edge": {"r²SCAN, whole hole": -0.28, "r²SCAN, half a hole": -0.31, "LAK, whole hole": -0.32}, "mean energy": {"r²SCAN, whole hole": 0.27, "r²SCAN, half a hole": 0.22, "LAK, whole hole": 0.27}}, "run_times": ["r²SCAN ground state, with core levels and field gradients, in VASP, 2 runs (161 to 162 atoms): 497 to 1,143 s each on 16 vCPUs (AMD EPYC).", "r²SCAN single point with a core hole, and its absorption at that density, in VASP, 2 runs (161 to 162 atoms): 2,441 to 3,863 s each on 16 vCPUs (AMD EPYC).", "r²SCAN single point with half a core hole, and its absorption at that density, in VASP, 2 runs (161 to 162 atoms): 2,690 to 3,065 s each on 16 vCPUs (AMD EPYC).", "LAK single point with a core hole, and its absorption at that density, in VASP, 2 runs (161 to 162 atoms): 1,260 to 2,676 s each on 16 vCPUs (AMD EPYC).", "LAK ground state, with core levels and field gradients, in VASP, 2 runs (161 to 162 atoms): 774 to 929 s each on 16 vCPUs (AMD EPYC)."]}